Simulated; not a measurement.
{"formula": "Mg3In12Bi", "space_group": "P4/mmm", "property": "electric field gradients and quadrupole couplings", "method": {"name": "r²SCAN", "program": "dft", "known_error": "In our tests on 74 crystals, 83 quadrupole couplings of various elements lay typically 10% from the measured ones, and within 25% four times in five, though small ones can be far off."}, "notes": ["The gradients are for atoms at rest. Vzz is the tensor's principal value of largest size. A coupling is the size of eQVzz/h, for the isotope's tabulated quadrupole moment Q (Stone, IAEA, INDC(NDS)-0833, 2021, and for Bi arXiv:2503.19488). A site's number counts its element's sites in the structure's order. The gradients are calculated with harder PAW data than usual, which can change the gradients at elements other than Bi by about a tenth.", "Spin–orbit coupling is left out, which can move the gradients at and beside In and Bi. In our tests it moved some heavy elements' by next to nothing, and Bi's in Bi₂Se₃ by over half."], "caution": "Some of these results are doubtful; see the notes after them.", "structure": {"cell": {"a": 4.55, "c": 19.518}, "sites": [["Mg", "1a", 0, 0, 0], ["Mg", "2g", 0, 0, 0.2396], ["In", "1c", 0.5, 0.5, 0], ["In", "1d", 0.5, 0.5, 0.5], ["In", "2h", 0.5, 0.5, 0.2395], ["In", "4i", 0, 0.5, 0.1198], ["In", "4i", 0, 0.5, 0.3613], ["Bi", "1b", 0, 0, 0.5]], "relaxed_in": "r²SCAN", "starting_structure": "a calculated one from the Alexandria database"}, "values": {"sites": {"Mg1": {"Vzz_1e21_V_per_m2": 0.05, "asymmetry": 0.0, "isotope": "25Mg", "quadrupole_coupling_size_MHz": 0.233, "highest_NQR_line_MHz": 0.07}, "Mg2": {"Vzz_1e21_V_per_m2": null}, "In1": {"Vzz_1e21_V_per_m2": 5.49, "asymmetry": 0.0, "isotope": "115In", "quadrupole_coupling_size_MHz": 102, "highest_NQR_line_MHz": 17.1}, "In2": {"Vzz_1e21_V_per_m2": 6.35, "asymmetry": 0.0, "isotope": "115In", "quadrupole_coupling_size_MHz": 119, "highest_NQR_line_MHz": 19.8}, "In3": {"Vzz_1e21_V_per_m2": 6.19, "asymmetry": 0.0, "isotope": "115In", "quadrupole_coupling_size_MHz": 116, "highest_NQR_line_MHz": 19.3}, "In4": {"Vzz_1e21_V_per_m2": 2.41, "asymmetry": 0.33, "isotope": "115In", "quadrupole_coupling_size_MHz": 45.1, "highest_NQR_line_MHz": 7.44}, "In5": {"Vzz_1e21_V_per_m2": 3.11, "asymmetry": 0.81, "isotope": "115In", "quadrupole_coupling_size_MHz": 58.1, "highest_NQR_line_MHz": 9.16}, "Bi": {"Vzz_1e21_V_per_m2": 13.9, "asymmetry": 0.0, "Vzz_axis": "along c", "isotope": "209Bi", "quadrupole_coupling_size_MHz": 141, "highest_NQR_line_MHz": 23.6}}}, "ground_state": {"method": "r²SCAN", "program": "dft", "energy_above_hull_meV_per_atom": 49, "magnetic_order": "none"}, "notes_on_the_results": {"notes": ["In 10²¹ V/m², Vzz comes out as +0.09 (asymmetry 0.00) at Mg2. That isn't given as a value, since it changes much with the k-points.", "At Bi, a coarser mesh of k-points changes the gradient by 12%.", "By Löwdin's projections, Bi's p orbital along the axis of Vzz holds 0.95 electrons, and the two across it 1.01 each on average. These counts move charge from anions to cations, so they compare only between sites with like neighbours, and to about 0.03 electron. In our tests an imbalance of under 0.2 electron followed the gradient poorly.", "At Mg1, In1, In2, In3, In4 and In5, a coarser mesh of k-points may change the gradient by up to a quarter, or by 0.04 × 10²¹ V/m² where it is small.", "Where the asymmetry is near 1, Vzz's sign and axis say little."]}, "run_times": {"this_property": ["r²SCAN single point with electric field gradients, 2 runs (16 atoms, 800 eV cutoff): 52 s (256 k-points) and 61 s (484 k-points) on 16 vCPUs (Intel Xeon).", "r²SCAN single point (16 atoms, 256 k-points): 23 s on 16 vCPUs (Intel Xeon).", "Together these used 36 vCPU-minutes."]}}